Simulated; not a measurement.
{"formula": "BaCuZn", "space_group": "P6_3/mmc", "property": "optical response and colour of a metal", "method": {"name": "r²SCAN", "program": "dft", "known_error": "In our tests on 21 metals, its reflectance near 633 nm missed the measured one by 4 percentage points in the median, but by 19 to 28 in copper, TiN and AuAl₂, and in an earlier test by 38 in VN."}, "notes": ["The spectrum is that of independent particles, without local fields or spin–orbit coupling. The free electrons' damping isn't calculated, but taken as 0.1 eV. The transitions between bands are smeared by 0.1 eV, and their lifetimes, which would smooth peaks and dips, are left out.", "A reflectance is a flat surface's at normal incidence, and the colour is that of its mirror reflection in daylight. They and ε are means over polarisations. The film is free-standing and has that mean ε, and the sunlight is AM1.5G. The sphere is far smaller than the wavelength, and a value for a range is a mean over photon energy.", "r²SCAN puts the filled d bands of Cu too high, so any transitions from them begin too low, in a true metal by some tenths of an eV.", "The lowest plasmon is taken as the first energy at which ε₁ rises through zero with an ε₂ under 2, or under 5 if that zero is sharp. The strongest peak of energy loss can lie far higher."], "values": {"unscreened_plasma_energy_of_free_electrons_eV": 4.86, "least_unscreened_plasma_energy_over_polarisations_eV": 4.12, "polarisation_of_plasmon_and_onset": "across c", "lowest_plasmon_eV": 7.36, "interband_onset_eV": null, "reflectance_percent": {"450 nm": 54, "550 nm": 64, "633 nm": 70, "650 nm": 70}, "permittivity_at_633_nm": {"ε1": -12, "ε2": 10}, "interband_ε2": {"0.5 eV": 34, "0.75 eV": 33, "1 eV": 39, "1.25 eV": 29, "1.5 eV": 15, "2 eV": 9.1, "3 eV": 5.0, "5 eV": 2.2}, "plasmonic_quality_−ε1/ε2_at_633_nm": 1.2, "colour_CIELAB": {"L*": 84, "a*": 0, "b*": 9, "C*": 9}, "sunlight_absorbed_by_an_opaque_piece_percent": 32, "daylight_through_a_10_nm_film_percent": 43, "width_of_hyperbolic_range_eV": 0.0, "absorption_of_a_small_sphere_in_water_um2_per_um3": {"400 to 700 nm": 34, "700 to 1350 nm": 5.6}, "mean_interband_ε2_from_800_to_2500_nm": 30}, "structure": {"cell": {"a": 4.467, "c": 9.149}, "sites": [["Ba", "2a", 0, 0, 0], ["Cu", "2c", "1/3", "2/3", 0.25], ["Zn", "2d", "1/3", "2/3", 0.75]], "relaxed_in": "r²SCAN", "starting_structure": "a calculated one from the Alexandria database"}, "ground_state": {"method": "r²SCAN", "program": "dft", "energy_above_hull_meV_per_atom": 55, "magnetic_order": "none"}, "notes_on_the_results": {"notes": ["The free electrons' plasma energy is 4.86 eV (5.2 across c and 4.1 along c). The plasmon is given for light polarised across c, where the crystal conducts best. With the transitions between bands, the lowest plasmon lies at 7.36 eV, where that polarisation's ε₁ rises through zero and ε₂, with the free electrons' part, is 1.5. By axis, the lowest plasmons are: 7.36 eV across c and 4.59 eV (a zero at 2.69 eV is too damped) along c.", "Up to 8 eV, the mean ε₂ of the transitions between bands has local peaks of 39 at 1.0 eV, 5.5 at 3.4 eV and 3.7 at 5.5 eV. For light polarised across c, the ε₂ of the transitions between bands is already over 1 at 0.3 eV, the lowest energy that is looked at, so no onset is given. A clear window, in which it stays under 1 just above the plasmon, is looked for only where the plasmon lies under 5 eV.", "At 633 nm, by axis, ε is −15 + 12i across c and −6.1 + 6.8i along c. Depending on the polarisation, it reflects 75% across c and 61% along c, a contrast of 14 points.", "Between 0.5 and 5 eV, a small sphere of it in water absorbs with its most prominent peak at 4.31 eV, where its cross-section for each volume is 136 μm² per μm³ and ε is −2.6 + 2.7i for the polarisation that absorbs most. The sphere's plasmon needs ε₁ near −3.5 and a small ε₂.", "From 4.59 eV to 5.52 eV, ε₁ is negative for one polarisation and positive for another, and that is the widest of several such stretches. But to count as hyperbolic it has to be larger in size than ε₂ in both, and no such range is 0.05 eV wide. Within that stretch it comes nearest at 5.03 eV, where ε is −1.5 + 1.9i across c and 2.3 + 2.9i along c."]}, "run_times": {"this_property": ["r²SCAN single point with independent-particle optics (6 atoms, 500 k-points, 96 bands, k·p interpolation between the k-points): 1.9 min on 4 vCPUs (Intel Xeon)."]}}